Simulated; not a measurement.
{"material": "amorphous Si₇₈Mg₂₂ oxide", "nominal_atomic_percent": {"Mg": 7.91, "O": 64.03, "Si": 28.06}, "how_its_cells_were_made": "The learned potential PET-MAD-S 1.6 cooled 6 melts of about 100 atoms (starting temperature 3800 to 4300 K) at 83 to 95 K/ps, with its pressure corrected to DFT's, to 45% of their starting temperature, and then to 300 K in a few ps. VASP, in r²SCAN+rVV10 without spin, then relaxed each glass's atoms and volume at 0 K. Springs kept the hot anions from pairing. So fast a quench leaves more disorder than a real glass has, and the composition may really crystallise or unmix.", "cell": "Number 6 of 6. One cell's values scatter about the glass's.", "atoms_in_the_cell": {"Mg": 8, "O": 64, "Si": 28}, "structure": {"method": "A learned potential's quench, last relaxed in r²SCAN+rVV10 by our DFT code.", "cubic_cell_side_angstrom": 11.374, "positions_angstrom": {"Mg": [[6.16, 8.91, 10.45], [1.05, 10.39, 8.31], [5.75, 7.57, 6.91], [9.3, 7.9, 4.58], [0.41, 9.28, 5.63], [4.41, 10.39, 0.81], [0.18, 10.55, 2.71], [0.84, 10.96, 11.29]], "O": [[3.33, 9.98, 2.26], [4.86, 2.86, 1.57], [4.01, 1.03, 11.12], [0.02, 2.11, 5.24], [5.92, 4.42, 6.36], [3.74, 11.13, 4.59], [5.94, 6.82, 5.18], [8.88, 1.46, 9.01], [10.77, 7.91, 10.71], [8.6, 7.35, 9.36], [7.91, 1.92, 6.54], [10.16, 3.07, 7.39], [8.78, 0.09, 11.23], [3.2, 1.72, 8.63], [1.35, 10.06, 4.09], [8.58, 8.38, 6.9], [1.07, 0.55, 1.57], [2.58, 1.82, 3.41], [9.88, 6.11, 7.37], [5.59, 4.98, 9.0], [11.36, 4.73, 5.74], [7.78, 3.77, 8.29], [5.23, 4.53, 3.78], [10.15, 0.65, 3.33], [1.42, 3.09, 7.24], [0.25, 9.46, 1.13], [4.29, 8.75, 11.05], [2.3, 10.84, 9.93], [9.85, 9.73, 4.22], [8.8, 10.19, 8.95], [2.32, 2.75, 0.96], [2.58, 7.69, 9.25], [10.91, 9.44, 7.45], [3.35, 8.55, 4.6], [6.32, 10.43, 0.38], [11.03, 11.3, 9.79], [9.3, 2.96, 4.1], [1.98, 9.15, 6.85], [4.67, 9.41, 6.65], [6.48, 11.14, 6.94], [8.31, 10.48, 2.21], [9.31, 4.8, 2.33], [4.76, 11.02, 8.95], [4.06, 6.19, 10.82], [1.46, 0.44, 7.13], [4.05, 3.58, 10.55], [1.1, 6.43, 7.4], [5.13, 1.91, 3.99], [7.23, 6.26, 7.54], [1.9, 7.55, 0.36], [3.65, 7.13, 6.92], [0.24, 2.74, 2.69], [8.2, 8.88, 11.35], [9.07, 10.99, 6.54], [11.02, 7.39, 5.36], [3.4, 1.95, 5.99], [3.04, 5.18, 8.63], [6.19, 8.87, 8.5], [8.86, 6.42, 0.4], [11.08, 6.82, 1.7], [7.71, 4.99, 4.51], [8.74, 7.31, 2.92], [7.71, 0.15, 4.51], [7.16, 3.17, 2.68]], "Si": [[5.52, 10.18, 7.8], [2.94, 9.93, 3.78], [3.51, 0.48, 9.6], [9.44, 0.12, 9.74], [3.31, 8.62, 6.21], [10.63, 2.15, 3.82], [11.22, 6.19, 6.41], [3.21, 7.59, 10.77], [9.49, 6.36, 1.92], [8.35, 4.03, 3.37], [7.9, 10.38, 0.67], [0.06, 3.24, 6.41], [5.57, 3.13, 3.01], [3.82, 2.57, 0.39], [9.37, 9.75, 7.5], [6.14, 5.28, 4.93], [4.17, 4.96, 9.77], [6.61, 4.73, 7.78], [9.17, 7.66, 10.81], [3.69, 1.35, 4.51], [8.94, 10.91, 3.63], [8.72, 2.53, 7.81], [8.65, 7.0, 7.81], [2.54, 6.61, 8.04], [1.57, 1.95, 2.16], [2.34, 1.73, 7.22], [7.72, 0.39, 6.12], [0.36, 7.92, 0.69]]}}, "density": {"method": "The volume that VASP's r²SCAN+rVV10 gave after the learned potential's quench.", "known_error": "It was 4% from the measured density (root mean square) in 45 oxide glasses and dense films.", "g_per_cm3": 2.26}, "thermal_conductivity": {"method": "Calculated by the harmonic theory of Allen and Feldman, in r²SCAN+rVV10 without spin, by our plane-wave PAW DFT code. That relaxed the cell's atoms again at its volume, to 0.003 eV/Å, and found its force constants by perturbation theory, at 500 eV and Γ. They were interpolated to 4×4×4 wavevectors, with the long-ranged forces of the Born charges. A mode's diffusivity sums its couplings to the others by the heat flux, and we gave that sum's delta function a Gaussian's standard deviation of 1.5 meV, which is four spacings of the lower half of the modes. The modes have Bose–Einstein statistics, and the structure is frozen at every temperature. Anharmonicity, the long free paths of sound waves, any electrons' heat and a film's interfaces are left out.", "known_error": "It usually reads low, and it failed its check on films. For about 55 bulk oxide glasses at room temperature, it gave a median 0.8 of the measured value, and 0.65 to 1.1 for eight in ten. About a quarter of those were measured as diffusivities, which we multiplied by our own heat capacities. For 19 oxide and nitride films the median was 0.8 too, but that range was 0.5 to 1.6, and it predicted the changes between one laboratory's films no better than assuming none. In–Zn and In–Ga–Zn oxides read 0.45 to 0.75, and no oxide of Hf or Zr could be checked. Other temperatures are nearly unchecked, and the cold values can be much lower still, as Si₃N₄'s was at 100 K.", "at_300_k_w_per_m_k": 0.933, "along_x_y_and_z_at_300_k_w_per_m_k": [1.03, 0.826, 0.941], "by_temperature_w_per_m_k": {"100 K": 0.474, "150 K": 0.654, "200 K": 0.777, "250 K": 0.866, "300 K": 0.933, "400 K": 1.02, "500 K": 1.08, "600 K": 1.12}}, "dielectric_response": {"method": "Perturbation theory in r²SCAN+rVV10 by our DFT code, on a shifted 2×2×2 mesh, with the ions' part from the harmonic modes at Γ. One soft mode can dominate that part in a cell.", "known_error": "These weren't themselves checked against measurements. In 356 oxide cells both constants were a median 2% above those of a method in VASP, whose static constant erred by about 25% against measured oxides. That one was 1.6 to 1.8 times too high for five of nine films with much La or Zr, and only 0.4 to 0.6 of the four highest measured constants, those of Nb₂O₅, SrTa₂O₆, LaLuO₃ and a bismuth borate.", "electronic_dielectric_constant": 2.19, "static_dielectric_constant": 4.47, "mean_born_charges_e": {"Mg": 1.95, "O": -1.62, "Si": 3.14}}, "run_times": ["r²SCAN+rVV10 relaxation, perturbation theory with a field and Allen–Feldman sums in our DFT code (100 atoms): 442 s on 16 vCPUs (AMD EPYC)."]}